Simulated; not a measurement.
{"formula": "HfGeTe4", "space_group": "Cmc2_1", "property": "infrared spectrum", "method": {"name": "r²SCAN+rVV10, from the harmonic vibrations at Γ and the Born charges, with the response to a field in r²SCAN", "program": "dft", "known_error": "In our tests of r²SCAN on 200 measured infrared and Raman lines of 41 crystals, half of the frequencies were within 1.6% and nine in ten within 7%, soft ones worst, but no intensity was compared with a measurement."}, "notes": ["By symmetry, the optical modes are 6A2, seen in Raman spectra alone; and 11A1 + 5B1 + 11B2, seen in both Raman and infrared spectra.", "Only a few kinds of bond are examined in naming a mode's motion, so it may also stretch others.", "The lines are at their harmonic, transverse frequencies. Stability away from Γ wasn't calculated. Intensities are areas, averaged over directions and for a mole of the formula as it's written. A relative one has the largest as 100, and is null where symmetry forbids the line. Brackets give the direction of the field that is absorbed. Only the main shares of the kinetic energy are given.", "The values leave out spin–orbit coupling.", "The remaining notes are on the crystal's structure and ground state.", "With spin–orbit coupling a gap in r²SCAN+rVV10 is usually too narrow, so it needn't be nearer the real one than the gap without."], "caution": "The crystal's structure or ground state is in some doubt; see the notes after the results.", "structure": {"cell": {"a": 3.996, "b": 16.154, "c": 11.028}, "sites": [["Hf", "4a", 0, 0.1531, 0], ["Ge", "4a", 0, 0.2716, 0.1893], ["Te", "4a", 0, 0.1208, 0.7276], ["Te", "4a", 0, 0.2231, 0.4237], ["Te", "4a", 0, 0.3982, 0.6869], ["Te", "4a", 0, 0.4805, 0.4696]], "relaxed_in": "r²SCAN+rVV10", "starting_structure": "a measured one from the Crystallography Open Database"}, "values": {"infrared_active_lines": 27, "strongest_line_cm-1": 177, "its_intensity_km_per_mol": 170, "total_intensity_km_per_mol": 611, "highest_polar_longitudinal_frequency_cm-1": 230, "lines": [{"frequency_cm-1": 41, "symmetry": "A2", "relative_intensity": null, "raman_active": true, "kinetic_energy": "Te 70%, Hf 29%"}, {"frequency_cm-1": 42, "symmetry": "A1 (∥ c)", "relative_intensity": 3, "raman_active": true, "kinetic_energy": "Te 76%"}, {"frequency_cm-1": 49, "symmetry": "A2", "relative_intensity": null, "raman_active": true, "kinetic_energy": "Te 84%, Ge 16%"}, {"frequency_cm-1": 55, "symmetry": "A1 (∥ c)", "relative_intensity": 2, "raman_active": true, "kinetic_energy": "Te 74%, Hf 19%"}, {"frequency_cm-1": 58, "symmetry": "B2 (∥ b)", "relative_intensity": 2, "raman_active": true, "kinetic_energy": "Te 91%"}, {"frequency_cm-1": 61, "symmetry": "B1 (∥ a)", "relative_intensity": 8, "raman_active": true, "kinetic_energy": "Te 98%"}, {"frequency_cm-1": 72, "symmetry": "B2 (∥ b)", "relative_intensity": 3, "raman_active": true, "kinetic_energy": "Te 74%, Hf 24%"}, {"frequency_cm-1": 75, "symmetry": "A2", "relative_intensity": null, "raman_active": true, "kinetic_energy": "Te 82%, Ge 18%"}, {"frequency_cm-1": 78, "symmetry": "B1 (∥ a)", "relative_intensity": 1, "raman_active": true, "kinetic_energy": "Te 70%, Ge 24%"}, {"frequency_cm-1": 83, "symmetry": "B2 (∥ b)", "relative_intensity": 0, "raman_active": true, "kinetic_energy": "Te 72%, Ge 19%"}, {"frequency_cm-1": 86, "symmetry": "A1 (∥ c)", "relative_intensity": 0, "raman_active": true, "kinetic_energy": "Te 76%"}, {"frequency_cm-1": 90, "symmetry": "A1 (∥ c)", "relative_intensity": 0, "raman_active": true, "kinetic_energy": "Te 93%"}, {"frequency_cm-1": 90, "symmetry": "A2", "relative_intensity": null, "raman_active": true, "kinetic_energy": "Te 97%"}, {"frequency_cm-1": 90, "symmetry": "B1 (∥ a)", "relative_intensity": 8, "raman_active": true, "kinetic_energy": "Te 98%"}, {"frequency_cm-1": 100, "symmetry": "B2 (∥ b)", "relative_intensity": 3, "raman_active": true, "kinetic_energy": "Te 91%"}, {"frequency_cm-1": 104, "symmetry": "A1 (∥ c)", "relative_intensity": 0, "raman_active": true, "kinetic_energy": "Te 88%"}, {"frequency_cm-1": 113, "symmetry": "B2 (∥ b)", "relative_intensity": 0, "raman_active": true, "kinetic_energy": "Te 82%, Ge 15%"}, {"frequency_cm-1": 117, "symmetry": "B2 (∥ b)", "relative_intensity": 0, "raman_active": true, "kinetic_energy": "Te 87%"}, {"frequency_cm-1": 120, "symmetry": "A1 (∥ c)", "relative_intensity": 0, "raman_active": true, "kinetic_energy": "Te 93%"}, {"frequency_cm-1": 129, "symmetry": "B1 (∥ a)", "relative_intensity": 78, "raman_active": true, "kinetic_energy": "Hf 69%, Te 30%"}, {"frequency_cm-1": 129, "symmetry": "A2", "relative_intensity": null, "raman_active": true, "kinetic_energy": "Hf 70%, Te 30%"}, {"frequency_cm-1": 143, "symmetry": "A1 (∥ c)", "relative_intensity": 49, "raman_active": true, "kinetic_energy": "Hf 55%, Te 44%"}, {"frequency_cm-1": 150, "symmetry": "B2 (∥ b)", "relative_intensity": 4, "raman_active": true, "kinetic_energy": "Hf 58%, Te 41%"}, {"frequency_cm-1": 152, "symmetry": "B2 (∥ b)", "relative_intensity": 5, "raman_active": true, "kinetic_energy": "Te 51%, Hf 46%"}, {"frequency_cm-1": 153, "symmetry": "A1 (∥ c)", "relative_intensity": 4, "raman_active": true, "kinetic_energy": "Hf 55%, Te 44%"}, {"frequency_cm-1": 177, "symmetry": "A2", "relative_intensity": null, "raman_active": true, "kinetic_energy": "Ge 62%, Te 38%", "motion": "stretches Ge–Te"}, {"frequency_cm-1": 177, "symmetry": "B1 (∥ a)", "relative_intensity": 100, "raman_active": true, "kinetic_energy": "Ge 63%, Te 37%", "motion": "stretches Ge–Te"}, {"frequency_cm-1": 183, "symmetry": "A1 (∥ c)", "relative_intensity": 51, "raman_active": true, "kinetic_energy": "Ge 65%, Te 34%", "motion": "stretches Ge–Te"}, {"frequency_cm-1": 192, "symmetry": "B2 (∥ b)", "relative_intensity": 4, "raman_active": true, "kinetic_energy": "Ge 62%, Te 32%", "motion": "stretches Ge–Te"}, {"frequency_cm-1": 206, "symmetry": "A1 (∥ c)", "relative_intensity": 10, "raman_active": true, "kinetic_energy": "Te 89%", "motion": "stretches Te–Te"}, {"frequency_cm-1": 208, "symmetry": "B2 (∥ b)", "relative_intensity": 1, "raman_active": true, "kinetic_energy": "Te 90%", "motion": "stretches Te–Te"}, {"frequency_cm-1": 228, "symmetry": "B2 (∥ b)", "relative_intensity": 15, "raman_active": true, "kinetic_energy": "Ge 74%, Te 21%", "motion": "stretches Ge–Te"}, {"frequency_cm-1": 229, "symmetry": "A1 (∥ c)", "relative_intensity": 10, "raman_active": true, "kinetic_energy": "Ge 72%, Te 22%", "motion": "stretches Ge–Te"}]}, "ground_state": {"method": "r²SCAN+rVV10", "program": "dft", "energy_above_hull_meV_per_atom": 0, "magnetic_order": "none"}, "notes_on_the_results": {"notes": ["The Born charges, as means over directions and each element's atoms, are 2.53 for Hf, 2.26 for Ge and −1.20 for Te. A line's dipole needn't follow from the mean Born charges, since their principal values run from 0.88 to 4.16 for Hf, from 1.37 to 3.06 for Ge and from −3.12 to 1.23 for Te.", "The remaining notes are on the crystal's structure and ground state.", "In r²SCAN+rVV10, a gap as narrow as this crystal's is often half the real one, or less."]}, "run_times": {"this_property": ["r²SCAN+rVV10 finite-difference Γ-point phonons with their ground state (12 atoms, 120 k-points): 4.4 min on 16 vCPUs (AMD EPYC).", "r²SCAN DFPT permittivity and Born charges with their ground state (12 atoms, 120 k-points, further k-points of its own for the field's response): 5.6 min on 4 vCPUs (AMD EPYC 9R45).", "Together these used 93 vCPU-minutes."]}}